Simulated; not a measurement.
{"formula": "Mn3Pd2Pt3", "space_group": "Cmmm", "property": "electric field gradients and quadrupole couplings", "method": {"name": "r²SCAN", "program": "our DFT code", "known_error": "These runs use our DFT code's usual PAW data, as the ground state did."}, "notes": ["The gradients are for atoms at rest. Vzz is the tensor's principal value of largest size. A coupling is the size of eQVzz/h, for the isotope's tabulated quadrupole moment Q (Stone, IAEA, INDC(NDS)-0833, 2021). A site's number counts its element's sites in the structure's order.", "Spin–orbit coupling is left out, which can move the gradients at and beside Pt. In our tests it moved some heavy elements' by next to nothing, and Bi's in Bi₂Se₃ by over half.", "The gradients are those of the magnetic state, whose order, uneven filling of the orbitals or slight distortion can give a site a gradient or an asymmetry that the structure's symmetry forbids. Where it makes a site's atoms differ, the largest is given. An NQR line leaves out the hyperfine field of that order, which would split it.", "The remaining notes are on the crystal's structure and ground state.", "r²SCAN can give a metal moments that are too large, or that the real one lacks, and can choose the wrong order.", "r²SCAN's large moments on Mn made several metals' volumes over 5% too large in our tests."], "caution": "Some of these results are doubtful; see the notes after them.", "values": {"sites": {"Mn1": {"Vzz_1e21_V_per_m2": 3.74, "asymmetry": 0.07, "isotope": "55Mn", "quadrupole_coupling_size_MHz": 29.8, "highest_NQR_line_MHz": 8.94}, "Mn2": {"Vzz_1e21_V_per_m2": 0.74, "asymmetry": 0.17, "isotope": "55Mn", "quadrupole_coupling_size_MHz": 5.87, "highest_NQR_line_MHz": 1.75}, "Pd": {"Vzz_1e21_V_per_m2": 4.58, "asymmetry": 0.75, "isotope": "105Pd", "quadrupole_coupling_size_MHz": 73.1, "highest_NQR_line_MHz": 20.2}, "Pt1": {"Vzz_1e21_V_per_m2": 4.17, "asymmetry": 0.95, "Vzz_axis": "along c"}, "Pt2": {"Vzz_1e21_V_per_m2": -5.58, "asymmetry": 0.89, "Vzz_axis": "along c"}}}, "structure": {"cell": {"a": 7.565, "b": 7.903, "c": 3.966}, "sites": [["Mn", "2a", 0, 0, 0], ["Mn", "4j", 0, 0.2641, 0.5], ["Pd", "4e", 0.25, 0.25, 0], ["Pt", "2b", 0.5, 0, 0], ["Pt", "4h", 0.2343, 0, 0.5]], "relaxed_in": "r²SCAN", "starting_structure": "a calculated one from the Open Quantum Materials Database"}, "ground_state": {"method": "r²SCAN", "program": "our DFT code", "energy_above_hull_meV_per_atom": 15, "magnetic_order": "ferrimagnetic"}, "notes_on_the_results": {"notes": ["By Löwdin's projections in our DFT code, Pt1's d orbitals hold 9.12 electrons, and dxy + dx²−y² − (dxz + dyz)/2 − dz² is −0.04, with z along the axis of Vzz; Pt2's d orbitals hold 9.14 electrons, and dxy + dx²−y² − (dxz + dyz)/2 − dz² is +0.03, with z along the axis of Vzz. These counts move charge from anions to cations, so they compare only between sites with like neighbours, and to about 0.03 electron. A positive imbalance makes Vzz more positive, but uneven p orbitals, which aren't counted, often outweigh it.", "The gradient at Pd, Pt1 and Pt2 is what is left of large parts that cancel. In our repeats of gradients over 0.3 × 10²¹ V/m² that passed our other checks, our DFT code's and VASP's sizes differed by over a quarter at 3 of 36 sites of Pd.", "At Mn1, Mn2 and Pd, a coarser mesh of k-points may change the gradient by up to a quarter, or by 0.04 × 10²¹ V/m² where it is small.", "We haven't compared a gradient at Pt1 and Pt2 with measurement, so the known error doesn't cover it.", "Where the asymmetry is near 1, Vzz's sign and axis say little."]}, "run_times": {"this_property": ["Our DFT code, r²SCAN single point with electric field gradients (8 atoms, 3,388 k-points, spin-polarised): 1.7 min on 16 vCPUs (Intel Xeon).", "Our DFT code, r²SCAN single point with electric field gradients on a coarser k-mesh as a check (8 atoms, 1,584 k-points, spin-polarised): 62 s on 16 vCPUs (Intel Xeon).", "Our DFT code, r²SCAN single point (8 atoms, 800 k-points, spin-polarised): 38 s on 16 vCPUs (AMD EPYC).", "Together these used 54 vCPU-minutes."]}}